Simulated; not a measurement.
{"formula": "TiMn2", "space_group": "Cmcm", "property": "relaxed structure and ground state", "method": {"name": "HSEsol", "program": "dft", "in_general": "The crystal is relaxed with density functional theory in a plane-wave PAW code, using HSEsol, a hybrid of PBEsol with a quarter of exact exchange at short range, with spin. DFT starts from a learned potential's guess (PET-MAD or PET-OMat) where that lies near the starting structure, and from the starting structure too where the guess goes far. A few collinear magnetic orders are tried wherever a moment survives, and the relaxation keeps the starting symmetry unless such an order lowers it. All this is at 0 K, for perfectly ordered crystals, without zero-point energy, spin–orbit coupling, a Hubbard U or long-range dispersion forces. Here r²SCAN relaxes each crystal first and searches its magnetic orders. HSEsol then relaxes it again on a coarser k-mesh, and its energy is corrected to the usual mesh by the change that r²SCAN shows between the two. In HSE06, where we tested it, that leaves an error of about 2 meV per atom in an insulator, and up to 20 in a metal. Where both functionals give a crystal no moments and a gap of over 0.15 eV, and r²SCAN shows that the coarser mesh displaces its structure, that is corrected in the same way.", "caveats": ["In a magnetic alloy or element, HSEsol has several states of the d orbitals, and one of lower symmetry may lie below this one. In our tests in HSE06 one did in four of eight such metals, by 0.04 to 0.21 eV per atom.", "HSEsol keeps HSE06's screening length, which HSE06's authors chose partly by its agreement with 13 solids' measured band gaps."]}, "notes": ["In a magnetic alloy or element, HSEsol has several states of the d orbitals, and one of lower symmetry may lie below this one. In our tests in HSE06 one did in four of eight such metals, by 0.04 to 0.21 eV per atom.", "HSEsol began from r²SCAN's result, and ran on a coarser k-mesh. Its energy is corrected to the usual mesh by the change that r²SCAN shows between the two, which in a metal leaves it uncertain by 5 to 20 meV per atom."], "structure": {"cell": {"a": 5.256, "b": 8.875, "c": 8.175}, "sites": [["Ti", "8f", 0, 0.3522, 0.0701], ["Mn", "4a", 0, 0, 0], ["Mn", "4c", 0, 0.8241, 0.25], ["Mn", "8g", 0.2426, 0.5843, 0.25]], "relaxed_in": "HSEsol", "starting_structure": "a measured one from the Crystallography Open Database", "before_relaxation": {"space_group": "P6_3/mmc", "cell": {"a": 4.833, "c": 7.938}, "sites": [["Ti", "4f", "1/3", "2/3", 0.064], ["Mn", "2a", 0, 0, 0], ["Mn", "6h", 0.8279, 0.6558, 0.25]]}}, "values": {"volume_Å3_per_atom": 15.89, "density_g_per_cm3": 5.5, "formation_energy_eV_per_atom": 0.066, "band_gap_eV": 0.0, "magnetic_order": "antiferromagnetic", "net_spin_moment_μB_per_formula_unit": 0.0, "largest_atomic_spin_moment_μB": 3.84}, "measured": ["Measured at an unlisted temperature, in space group P6_3/mmc: a = 4.833 Å and c = 7.938 Å (Portugaliae physica 17, 173, 1986; COD 1523418). The relaxed volume is 18.7% larger. The relaxed crystal is less symmetric than the measured one: its cell's shape differs by strains of up to 2.8%, and its atoms are displaced by up to 0.17 Å."], "notes_on_the_results": {"notes": ["Relaxed TiMn₂: space group Cmcm, 12 atoms in the primitive cell, 15.89 Å³ per atom, 5.50 g/cm³", "The crystal began in space group P6_3/mmc with 12 atoms in the primitive cell, and lost some of that symmetry.", "Neighbours: Ti has 12 Mn at 2.83 to 3.18 Å and 4 Ti (1 at 2.86, 1 at 2.94 and 2 at 3.39 Å). Mn1 has 6 Mn (4 at 2.56 and 2 at 2.57 Å) and 6 Ti (4 at 2.99 and 2 at 3.18 Å) [icosahedron]. Mn2 has 6 Mn (2 at 2.48, 2 at 2.57 and 2 at 2.68 Å) and 6 Ti (4 at 3.02 and 2 at 3.05 Å) [icosahedron]. Mn3 has 6 Mn at 2.48 to 2.71 Å and 6 Ti (2 at 2.83, 2 at 2.96 and 2 at 3.11 Å) [icosahedron].", "Formation energy: 0.066 eV per atom, from ω-Ti (space group P6/mmm, ferrimagnetic in the lowest state that our search found in HSEsol, unlike the real metal; HSEsol puts this form 27 meV per atom lower than hcp Ti) and antiferromagnetic δ-Mn (space group Im-3m, not its usual form).", "Magnetism: antiferromagnetic, with no net moment. Spins are opposed in all of the Mn2–Mn3 pairs at 2.48 Å and in none of the Mn3–Mn3 pairs at 2.55 Å. The moments within atomic spheres, whose radii are about 0.4 of each atom's shortest bond and so grow with it, are Ti ±0.94, Mn1 ±3.84, Mn2 ±3.82, Mn3 ±3.79 μB. This order is the lowest that a search in r²SCAN found from 40 collinear starts.", "r²SCAN had relaxed the crystal to 14.18 Å³ per atom.", "Band gap (HSEsol): none, so it is a metal."]}, "run_times": {"this_calculation": ["The learned potential PET-OMat, first guess at the structure, which DFT may not use (12 atoms): 8 s on 4 vCPUs (Intel Xeon).", "r²SCAN single point, 7 runs (12 atoms, spin-polarised): from 26 s to 3.0 min (both of those: 75 k-points) on 4 vCPUs, summing to 7.7 min.", "r²SCAN single point, 4 runs (spin-polarised, light settings): from 57 s (12 atoms, 320 k-points) to 25 min (24 atoms, 160 k-points) on 16 vCPUs, summing to 41 min.", "r²SCAN relaxation, 9 runs (spin-polarised): from 12 s (12 atoms, 320 k-points, 6 steps) to 35 s (24 atoms, 128 k-points, 8 steps) on 16 vCPUs, summing to 3.4 min.", "r²SCAN single point, 12 runs (12 atoms): from 9 s (320 k-points, light settings) to 76 s (245 k-points, spin-polarised, light settings) on 4 vCPUs, summing to 7.4 min.", "r²SCAN single point, 29 runs (spin-polarised): from 8 s to 74 s (both of those: 12 atoms, 320 k-points, light settings) on 16 vCPUs, summing to 14 min.", "HSEsol single point, 2 runs (24 atoms, 54 k-points, spin-polarised): 14 to 15 min each on 32 vCPUs.", "HSEsol single point, 2 runs (12 atoms, 108 k-points, spin-polarised): 81 s to 10 min each on 16 vCPUs.", "HSEsol relaxation (24 atoms, 54 k-points, spin-polarised, 9 steps): 56 min on 32 vCPUs (AMD EPYC).", "HSEsol relaxation, 2 runs (12 atoms, spin-polarised): 3.3 min (75 k-points, 4 steps) and 8.7 min (108 k-points, 7 steps) on 16 vCPUs (AMD EPYC).", "Together these used 68 vCPU-hours."]}}